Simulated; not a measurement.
{"formula": "La3Zn3In2", "space_group": "Cmcm", "property": "orbital make-up of the electronic states", "method": {"name": "r²SCAN, with Löwdin's projections of the states", "program": "our DFT code", "known_error": "In our tests on 61 crystals, our DFT code and VASP agreed within 0.05 eV on a centre and 1 point on a share nine times in ten, but another choice of orbitals often changes a share by 10 to 60% of itself, and typically moves a centre by 0.1 eV, or by 0.3 for an early metal's d and 0.7 for a metal's p."}, "notes": ["Our DFT code projects the states on free atoms' orbitals, made orthogonal by Löwdin's method, and our own script averages over energy, so counts and shares are approximate.", "A shell's centre is the mean energy of the middle 80% of its filled states, over all its element's atoms, and its marks are the means around their 10% and 90% points. Its count includes its share of the bonds, so a formally empty shell has one too.", "In our tests against measurement (in arXiv:1505.05245 and arXiv:2007.11150), r²SCAN put the d states of Zn and Cd 1.6 to 3.2 eV too high.", "Energies are from the Fermi level, and states are counted down to −12 eV, or −17 for La 5d, Zn 3d, In 5s and In 5p. A shell may have gaps between its marks, so its centre is a mean and needn't be a level. Weight in a distant band can pull a mark far out, and the centre too.", "Densities of states are of both spins, and are converged to about 5%, except beside narrow peaks and in dips. Those at the Fermi level are averaged over about 0.1 eV, so beside a steep edge they take in its tail.", "The rest of the states lies in shells that aren't named, such as most elements' outer s, or in no orbital, as between the atoms. Most metals' empty p shells aren't projected on, so their neighbours' counts and shares take in part of that weight.", "The d shell of La is wide enough to take in part of the neighbours' states, so its weight in the filled states and at the Fermi level can be too high.", "The f shell of La is empty in the free atom, so its count is mixed in from other states, and its weight in the filled states and at the Fermi level depends much on the projection.", "These states are calculated without spin–orbit coupling, which would split In 5p."], "values": {"filled_shells": {"La 5d": {"electrons_per_atom": 2.4, "centre_eV": -1.6, "lower_mark_eV": -5.3, "upper_mark_eV": -0.2}, "La 4f": {"electrons_per_atom": 0.1, "centre_eV": -1.0, "lower_mark_eV": -3.8, "upper_mark_eV": -0.1}, "Zn 3d": {"electrons_per_atom": 9.9, "centre_eV": -7.13, "lower_mark_eV": -7.4, "upper_mark_eV": -7.0}, "In 5s": {"electrons_per_atom": 1.3, "centre_eV": -5.55, "lower_mark_eV": -7.5, "upper_mark_eV": -2.5}, "In 5p": {"electrons_per_atom": 2.7, "centre_eV": -1.78, "lower_mark_eV": -5.0, "upper_mark_eV": -0.3}}, "states_at_the_fermi_level_per_eV_per_atom": 0.63, "mean_states_per_eV_per_atom_in_ranges_from_the_fermi_level": {"−1.5 to 0 eV": 0.77, "−0.3 to 0 eV": 0.85, "0 to 0.3 eV": 0.51, "0 to 1.5 eV": 0.7}, "shares_at_the_fermi_level_percent": {"La 5d": 56, "In 5p": 18, "La 4f": 6, "In 5s": 1, "Zn 3d": 1, "the rest": 18}, "states_at_the_fermi_level_per_eV_per_atom_of_its_element": {"La 5d": 0.94, "La 4f": 0.11, "Zn 3d": 0.01, "In 5s": 0.017, "In 5p": 0.45}}, "structure": {"cell": {"a": 4.733, "b": 11.248, "c": 15.609}, "sites": [["La", "4c", 0, 0.1168, 0.25], ["La", "8f", 0, 0.4035, 0.1085], ["Zn", "4c", 0, 0.8307, 0.25], ["Zn", "8f", 0, 0.1081, 0.0327], ["In", "8f", 0, 0.3, 0.5982]], "relaxed_in": "r²SCAN", "starting_structure": "a guess, made by putting other elements into a known structure and scaling its cell"}, "ground_state": {"method": "r²SCAN", "program": "our DFT code", "energy_above_hull_meV_per_atom": 48, "magnetic_order": "none"}, "notes_on_the_results": {"notes": ["Within 1.5 eV of the Fermi level the density of states, per eV and atom and averaged over about 0.1 eV, is highest (0.97) at +0.60 eV. It stays above half of that from +0.18 to +0.83 eV. Within 1.5 eV of the Fermi level it is lowest (0.39) at the lower end of that range."]}, "run_times": {"this_property": ["Our DFT code, r²SCAN single point with density of states (16 atoms, 192 k-points, 1,125-point k-mesh for the density of states): 84 s on 16 vCPUs (AMD EPYC)."]}}